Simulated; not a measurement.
{"formula": "C20H28N2O10", "space_group": "P-1", "property": "electric field gradients and quadrupole couplings", "method": {"name": "r²SCAN+rVV10", "program": "dft", "known_error": "In our tests on 74 crystals, 83 quadrupole couplings of various elements lay typically 10% from the measured ones, and within 25% four times in five, though small ones can be far off."}, "notes": ["The gradients are for atoms at rest. Vzz is the tensor's principal value of largest size. A coupling is the size of eQVzz/h, for the isotope's tabulated quadrupole moment Q (Stone, IAEA, INDC(NDS)-0833, 2021). A site's number counts its element's sites in the structure's order.", "Our tests had no ²H, and no ¹⁴N in a molecule. Where water or a CH₃, NH₃ or NH₄ group turns, a measured coupling is an average, and can be far smaller.", "The remaining notes are on the crystal's structure and ground state.", "In a crystal of molecules, the gap in r²SCAN+rVV10 was typically 35 to 45% narrower than by G₀W₀ in our tests."], "caution": "Some of these results are doubtful; see the notes after them.", "structure": {"cell": {"a": 5.193, "b": 9.463, "c": 11.692, "alpha": 115.98, "beta": 93.26, "gamma": 99.71}, "sites": [["C", "2i", 0.0537, 0.1247, 0.2887], ["C", "2i", 0.0537, 0.9918, 0.5582], ["C", "2i", 0.0672, 0.7939, 0.0094], ["C", "2i", 0.0826, 0.7357, 0.107], ["C", "2i", 0.0975, 0.6029, 0.2782], ["C", "2i", 0.1352, 0.4337, 0.8052], ["C", "2i", 0.1403, 0.3671, 0.8893], ["C", "2i", 0.143, 0.1212, 0.4118], ["C", "2i", 0.3129, 0.7742, 0.1925], ["C", "2i", 0.3193, 0.709, 0.2776], ["H", "2i", 0.063, 0.5173, 0.6349], ["H", "2i", 0.1034, 0.1099, 0.6427], ["H", "2i", 0.1772, 0.2456, 0.4885], ["H", "2i", 0.1869, 0.1874, 0.159], ["H", "2i", 0.2373, 0.9482, 0.542], ["H", "2i", 0.2756, 0.8816, 0.9046], ["H", "2i", 0.3087, 0.5146, 0.8042], ["H", "2i", 0.3175, 0.3966, 0.9559], ["H", "2i", 0.3358, 0.0883, 0.4049], ["H", "2i", 0.3088, 0.5768, 0.5151], ["H", "2i", 0.464, 0.6679, 0.6553], ["H", "2i", 0.4677, 0.831, 1.003], ["H", "2i", 0.4866, 0.8586, 0.1956], ["H", "2i", 0.4957, 0.7383, 0.3446], ["O", "2i", 0.1158, 0.5393, 0.3602], ["O", "2i", 0.1549, 0.2072, 0.0407], ["O", "2i", 0.1756, 0.9199, 0.7637], ["O", "2i", 0.2497, 0.1824, 0.2428], ["O", "2i", 0.3284, 0.5741, 0.5973], ["N", "2i", 0.2898, 0.8445, 0.9742]], "relaxed_in": "r²SCAN+rVV10", "starting_structure": "a measured one from the Crystallography Open Database"}, "values": {"sites": {"C1": {"Vzz_1e21_V_per_m2": 3.96, "asymmetry": 0.87}, "C2": {"Vzz_1e21_V_per_m2": -0.68, "asymmetry": 0.98}, "C3": {"Vzz_1e21_V_per_m2": 3.74, "asymmetry": 0.49}, "C4": {"Vzz_1e21_V_per_m2": 1.43, "asymmetry": 0.89}, "C5": {"Vzz_1e21_V_per_m2": -3.72, "asymmetry": 0.23}, "C6": {"Vzz_1e21_V_per_m2": 1.91, "asymmetry": 0.31}, "C7": {"Vzz_1e21_V_per_m2": 3.32, "asymmetry": 0.06}, "C8": {"Vzz_1e21_V_per_m2": 0.66, "asymmetry": 0.5}, "C9": {"Vzz_1e21_V_per_m2": 3.32, "asymmetry": 0.09}, "C10": {"Vzz_1e21_V_per_m2": 2.03, "asymmetry": 0.29}, "H1": {"Vzz_1e21_V_per_m2": 2.31, "asymmetry": 0.21, "isotope": "2H", "quadrupole_coupling_size_MHz": 0.159, "highest_NQR_line_MHz": 0.128}, "H2": {"Vzz_1e21_V_per_m2": 2.71, "asymmetry": 0.03, "isotope": "2H", "quadrupole_coupling_size_MHz": 0.187, "highest_NQR_line_MHz": 0.142}, "H3": {"Vzz_1e21_V_per_m2": 2.66, "asymmetry": 0.03, "isotope": "2H", "quadrupole_coupling_size_MHz": 0.184, "highest_NQR_line_MHz": 0.139}, "H4": {"Vzz_1e21_V_per_m2": 1.65, "asymmetry": 0.22, "isotope": "2H", "quadrupole_coupling_size_MHz": 0.114, "highest_NQR_line_MHz": 0.092}, "H5": {"Vzz_1e21_V_per_m2": 2.75, "asymmetry": 0.03, "isotope": "2H", "quadrupole_coupling_size_MHz": 0.19, "highest_NQR_line_MHz": 0.144}, "H6": {"Vzz_1e21_V_per_m2": 3.05, "asymmetry": 0.18, "isotope": "2H", "quadrupole_coupling_size_MHz": 0.21, "highest_NQR_line_MHz": 0.167}, "H7": {"Vzz_1e21_V_per_m2": 2.87, "asymmetry": 0.08, "isotope": "2H", "quadrupole_coupling_size_MHz": 0.198, "highest_NQR_line_MHz": 0.153}, "H8": {"Vzz_1e21_V_per_m2": 2.89, "asymmetry": 0.04, "isotope": "2H", "quadrupole_coupling_size_MHz": 0.2, "highest_NQR_line_MHz": 0.152}, "H9": {"Vzz_1e21_V_per_m2": 2.71, "asymmetry": 0.04, "isotope": "2H", "quadrupole_coupling_size_MHz": 0.187, "highest_NQR_line_MHz": 0.142}, "H10": {"Vzz_1e21_V_per_m2": 3.77, "asymmetry": 0.14, "isotope": "2H", "quadrupole_coupling_size_MHz": 0.261, "highest_NQR_line_MHz": 0.205}, "H11": {"Vzz_1e21_V_per_m2": 3.63, "asymmetry": 0.15, "isotope": "2H", "quadrupole_coupling_size_MHz": 0.251, "highest_NQR_line_MHz": 0.198}, "H12": {"Vzz_1e21_V_per_m2": 3.43, "asymmetry": 0.16, "isotope": "2H", "quadrupole_coupling_size_MHz": 0.237, "highest_NQR_line_MHz": 0.188}, "H13": {"Vzz_1e21_V_per_m2": 2.71, "asymmetry": 0.07, "isotope": "2H", "quadrupole_coupling_size_MHz": 0.187, "highest_NQR_line_MHz": 0.144}, "H14": {"Vzz_1e21_V_per_m2": 2.92, "asymmetry": 0.07, "isotope": "2H", "quadrupole_coupling_size_MHz": 0.202, "highest_NQR_line_MHz": 0.155}, "O1": {"Vzz_1e21_V_per_m2": 14.1, "asymmetry": 0.56, "isotope": "17O", "quadrupole_coupling_size_MHz": 8.75, "highest_NQR_line_MHz": 2.49}, "O2": {"Vzz_1e21_V_per_m2": -11.7, "asymmetry": 0.9, "isotope": "17O", "quadrupole_coupling_size_MHz": 7.27, "highest_NQR_line_MHz": 1.96}, "O3": {"Vzz_1e21_V_per_m2": -14.2, "asymmetry": 0.13, "isotope": "17O", "quadrupole_coupling_size_MHz": 8.77, "highest_NQR_line_MHz": 2.62}, "O4": {"Vzz_1e21_V_per_m2": 12.0, "asymmetry": 0.22, "isotope": "17O", "quadrupole_coupling_size_MHz": 7.42, "highest_NQR_line_MHz": 2.2}, "O5": {"Vzz_1e21_V_per_m2": -14.4, "asymmetry": 0.72, "isotope": "17O", "quadrupole_coupling_size_MHz": 8.93, "highest_NQR_line_MHz": 2.48}, "N": {"Vzz_1e21_V_per_m2": -6.32, "asymmetry": 0.3, "Vzz_axis": "at 87° to the line to its nearest atom, an H", "isotope": "14N", "quadrupole_coupling_size_MHz": 3.12, "highest_NQR_line_MHz": 2.58}}}, "ground_state": {"method": "r²SCAN+rVV10", "program": "dft", "energy_above_hull_meV_per_atom": 122, "magnetic_order": "none"}, "notes_on_the_results": {"notes": ["By Löwdin's projections, N's p orbital along the axis of Vzz holds 1.62 electrons, and the two across it 1.30 each on average. These counts move charge from anions to cations, so they compare only between sites with like neighbours, and to about 0.03 electron. In our tests such counts followed large changes of a gradient, but not always those of about 10%.", "Where the asymmetry is near 1, Vzz's sign and axis say little.", "The remaining notes are on the crystal's structure and ground state.", "Its volume ends 7% smaller and its cell's b ends 6% shorter than in the measured structure from which it began. The calculation leaves out thermal and zero-point expansion."]}, "run_times": {"this_property": ["r²SCAN+rVV10 single point with electric field gradients (60 atoms, 84 k-points): 21 s on 16 vCPUs (AMD EPYC).", "r²SCAN+rVV10 single point (60 atoms, 84 k-points): 31 s on 16 vCPUs (AMD EPYC).", "Together these used 14 vCPU-minutes."]}}